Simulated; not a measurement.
{"formula": "CrIr3", "space_group": "Pm-3m", "property": "vacancy", "of": {"defect": "Cr vacancy", "charge": 0}, "method": {"name": "r²SCAN supercell, relaxed in a fixed cell", "program": "dft", "known_error": "In 25 pure metals the vacancy's energy was 0.3 eV from the measured one on average and up to 1.1 eV off; no alloy or metallic compound was checked, and of magnetic compounds only two oxides, whose O vacancies were 0.3 and 0.9 eV too high."}, "notes": ["It is in a ferromagnetic supercell of 48 atoms that repeats every 9.3 Å.", "In the compound the chemical potential of Cr is at most its element's, and wherever it is lower, the vacancy costs less by as much.", "The values leave out spin–orbit coupling.", "The remaining notes are on the crystal's structure and ground state.", "r²SCAN can give a metal moments that are too large, or that the real one lacks, and can choose the wrong order."], "structure": {"cell": {"a": 3.806}, "sites": [["Cr", "1a", 0, 0, 0], ["Ir", "3c", 0, 0.5, 0.5]], "relaxed_in": "r²SCAN", "starting_structure": "a calculated one from the Materials Project"}, "values": {"formation_energy_with_its_atom_put_in_its_element_eV": 3.22, "the_same_with_no_atom_moved_eV": 3.24, "element_as": "antiferromagnetic bcc Cr (space group Im-3m)", "change_of_net_moment_muB": -3.3}, "ground_state": {"method": "r²SCAN", "program": "dft", "energy_above_hull_meV_per_atom": 0, "magnetic_order": "ferromagnetic"}, "notes_on_the_results": {"notes": ["Relaxing moves the nearest atoms: 12 Ir by 0.01 Å inwards on average.", "A learned potential (PET-OMat) gave DFT its first guess, and found no other low minimum by pushing the atoms around this vacancy."]}, "run_times": {"this_property": ["The learned potential PET-OMat, relaxations of a supercell with a vacancy (47 atoms, 1 defect position): 37 s on 16 vCPUs (AMD EPYC).", "r²SCAN relaxation in a fixed cell, 2 runs (3×3×3 k-mesh, spin-polarised): 4.6 min (48 atoms, 3 steps) and 4.6 min (47 atoms, 4 steps) on 16 vCPUs (AMD EPYC).", "r²SCAN single point, 2 runs (spin-polarised): 74 s (4 atoms, 2,880 k-points) and 92 s (47 atoms, 3×3×3 k-mesh) on 16 vCPUs (AMD EPYC).", "r²SCAN single point (4 atoms, 324 k-points, spin-polarised): 9 s on 4 vCPUs (AMD EPYC).", "r²SCAN single point (47 atoms, 240 k-points, spin-polarised): 5.3 min on 32 vCPUs (AMD EPYC).", "Together these used 6.2 vCPU-hours.", "Its runs, timed or not, include those on the perfect crystal, but not any shared ones behind its element's energy."]}}